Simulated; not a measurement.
{"formula": "TlCdBr2F", "space_group": "P2_1/m", "property": "refractive index and optical absorption", "method": {"name": "r²SCAN+rVV10 by independent particles, moved to HSE06's gap, without excitons, local fields, phonons or spin–orbit coupling", "program": "dft", "known_error": "In our tests on 54 crystals with direct gaps over 1.2 eV, it missed the refractive index measured below the gap by 3% on average, while Abbe numbers were about a quarter too high, and absorption near the edge was often only half the measured."}, "notes": ["Local fields would lower the index and the absorption most for light polarised perpendicular to its layers. In our tests on four layered semiconductors, that index less the one within the layers was 0.2 to 0.6 too high, so a large birefringence may be half the real one, and a small one many times too small or of the wrong sign. If p, d or f levels of Tl form a band edge, spin–orbit coupling mixes them, which can shrink the spread between polarisations.", "The onsets rest on HSE06's gap, which is too narrow in such halides, and leave out excitons, which lower a real edge and so take back part of that error. In our tests on five, that gap lay from 1.5 eV under the measured edge of absorption to 0.3 above it.", "In our tests on five halides of Tl or Pb, HSE06's gap with the coupling was 0.4 to 1.0 eV narrower than the measured one.", "Coordinates of k are in the reciprocal axes of the conventional cell.", "The remaining notes are on the crystal's structure and ground state.", "Without spin–orbit coupling, the gap in r²SCAN+rVV10 of a halide of Tl or Pb is typically about 10% too narrow.", "With spin–orbit coupling a gap in r²SCAN+rVV10 is usually too narrow, so it needn't be nearer the real one than the gap without."], "caution": "Some of these results are doubtful; see the notes after them.", "structure": {"cell": {"a": 7.942, "b": 4.042, "c": 9.785, "beta": 121.53}, "sites": [["Tl", "2e", 0.2697, 0.25, 0.1497], ["Cd", "2e", 0.0429, 0.25, 0.6903], ["Br", "2e", 0.2231, 0.25, 0.5034], ["Br", "2e", 0.712, 0.25, 0.1298], ["F", "2e", 0.9395, 0.25, 0.8597]], "relaxed_in": "r²SCAN+rVV10", "starting_structure": "a calculated one from the Alexandria database"}, "values": {"refractive_index_at_long_wavelengths": 1.98, "electronic_permittivity": 3.93, "refractive_index_at_589_nm": 2.04, "refractive_index_at_589_nm_by_polarisation": {"at 18° from a": 2.01, "at 13° from c": 2.06, "along b": 2.06}, "birefringence_at_long_wavelengths": 0.05, "birefringence_at_589_nm": 0.055, "abbe_number": 22, "onset_of_direct_absorption_at_1_per_μm_eV": 4.26, "onset_above_band_gap_eV": 0.04, "onset_of_direct_absorption_at_10_per_μm_eV": 4.67, "direct_absorption_at_589_nm_per_μm": 0, "efficiency_of_an_ideal_solar_cell_0.5_μm_thick_by_direct_absorption_percent": 0.0}, "ground_state": {"method": "r²SCAN+rVV10", "program": "dft", "energy_above_hull_meV_per_atom": 50, "magnetic_order": "none"}, "notes_on_the_results": {"notes": ["Every transition is moved up by 0.57 eV, which makes the least direct gap 4.26 eV, as in HSE06. The band gap in HSE06 is 4.22 eV, and without phonons nothing is absorbed between the two.", "The transition across r²SCAN+rVV10's least direct gap, at a point near k = (0.35, 0, −0.53), is allowed: its Kane energy 2|p|²/m is 2.00 eV, as a mean over polarisations.", "Some polarisation reaches 1 per μm at 4.26 eV, and at 4.50 eV all of them do, a spread of 0.24 eV. The first polarisation lies at 26° from c and the last along b, 90° apart.", "Up to 11 eV, the mean ε₂, smoothed by 0.1 eV, has peaks of 6.2 at 6.8 eV and 3.7 at 9.9 eV.", "Spin–orbit coupling, which is left out, narrows the least direct gap by 0.11 eV, and may move the onsets by as much."]}, "run_times": {"this_property": ["HSE06 single point with band energies (10 atoms, 30 k-points, bands at 11 k-points): 17 s on 16 vCPUs (AMD EPYC).", "r²SCAN+rVV10 single point with independent-particle optics (10 atoms, 72 k-points, 36-point k-mesh for the optics, 103 bands, k·p interpolation between the k-points): 44 s on 4 vCPUs (AMD EPYC).", "r²SCAN+rVV10 single point with independent-particle optics (10 atoms, 72 k-points, 1 k-point for the optics, 25 empty bands): 23 s on 4 vCPUs (AMD EPYC).", "Together these used 9.0 vCPU-minutes."]}}